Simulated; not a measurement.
{"formula": "C4H4BrCsN2O3", "space_group": "P2_1/c", "property": "refractive index and optical absorption", "method": {"name": "r²SCAN+rVV10 by independent particles, moved to HSE06's gap, without excitons, local fields, phonons or spin–orbit coupling", "program": "dft", "known_error": "In our tests on 54 crystals with direct gaps over 1.2 eV, it missed the refractive index measured below the gap by 3% on average, while Abbe numbers were about a quarter too high, and absorption near the edge was often only half the measured."}, "notes": ["Local fields, which are strong in a molecule or a molecular ion, would lower the index most along its bonds, and can halve the birefringence, though they hardly changed a carbonate's.", "Coordinates of k are in the reciprocal axes of the conventional cell.", "The remaining notes are on the crystal's structure and ground state.", "The gap in r²SCAN+rVV10 is typically 20 to 30% too narrow, by our tests."], "caution": "Some of these results are doubtful; see the notes after them.", "structure": {"cell": {"a": 8.974, "b": 9.06, "c": 13.546, "beta": 131.85}, "sites": [["Cs", "4e", 0.1399, 0.1088, 0.3651], ["C", "4e", 0.233, 0.6356, 0.6608], ["C", "4e", 0.3432, 0.7296, 0.1762], ["C", "4e", 0.3399, 0.5116, 0.5573], ["C", "4e", 0.3995, 0.7234, 0.0943], ["O", "4e", 0.1416, 0.6288, 0.6981], ["O", "4e", 0.3641, 0.1045, 0.0226], ["O", "4e", 0.4548, 0.6109, 0.0779], ["N", "4e", 0.2517, 0.5135, 0.6095], ["N", "4e", 0.3962, 0.6444, 0.5429], ["H", "4e", 0.2002, 0.0871, 0.1128], ["H", "4e", 0.2641, 0.6289, 0.1621], ["H", "4e", 0.4861, 0.7313, 0.2799], ["H", "4e", 0.4683, 0.6382, 0.5079], ["Br", "4e", 0.126, 0.1801, 0.6315]], "relaxed_in": "r²SCAN+rVV10", "starting_structure": "a measured one from the Crystallography Open Database"}, "values": {"refractive_index_at_long_wavelengths": 1.68, "electronic_permittivity": 2.84, "refractive_index_at_589_nm": 1.71, "refractive_index_at_589_nm_by_polarisation": {"at 64° from c": 1.57, "at 23° from a": 1.76, "along b": 1.79}, "birefringence_at_long_wavelengths": 0.202, "birefringence_at_589_nm": 0.217, "abbe_number": 36, "onset_of_direct_absorption_at_1_per_μm_eV": 4.49, "onset_above_band_gap_eV": 0.08, "onset_of_direct_absorption_at_10_per_μm_eV": 6.07, "direct_absorption_at_589_nm_per_μm": 0, "efficiency_of_an_ideal_solar_cell_0.5_μm_thick_by_direct_absorption_percent": 0.0}, "ground_state": {"method": "r²SCAN+rVV10", "program": "dft", "energy_above_hull_meV_per_atom": 86, "magnetic_order": "none"}, "notes_on_the_results": {"notes": ["Every transition is moved up by 0.88 eV, which makes the least direct gap 4.42 eV, as in HSE06. That is also its band gap, to within 0.02 eV.", "The transition across r²SCAN+rVV10's least direct gap, at the zone-boundary point k = (0.5, 0, −1), is weak: its Kane energy 2|p|²/m is 0.01 eV, as a mean over polarisations. Several states lie at each end, and the Kane energy is summed over those at one end. The first transition at that point whose mean Kane energy is 1 eV or more lies 1.85 eV higher.", "Some polarisation reaches 1 per μm at 4.47 eV, and at 4.71 eV all of them do, a spread of 0.24 eV. The first polarisation lies at 63° from a and the last along c, 71° apart.", "Up to 11 eV, the mean ε₂, smoothed by 0.1 eV, has peaks of 0.56 at 4.9 eV, 4.7 at 6.5 eV, 2.6 at 7.4 eV and 3.3 at 9.1 eV.", "Spin–orbit coupling, which is left out, narrows the band gap by 0.10 eV, and may move the onsets by as much.", "The onsets share the error of HSE06's gap. In our tests on crystals other than halides to which it gave 4 to 6 eV, HSE06 missed 14 measured band gaps by 0.4 eV on average, nearly always too narrow, and 28 edges of absorption by as much, either way."]}, "run_times": {"this_property": ["HSE06 single point with band energies (60 atoms, 8 k-points, bands at 4 k-points): 34 s on 32 vCPUs (AMD EPYC).", "r²SCAN+rVV10 single point with independent-particle optics (60 atoms, 24 k-points, 12-point k-mesh for the optics, 304 bands, k·p interpolation between the k-points): 44 s on 16 vCPUs (AMD EPYC).", "r²SCAN+rVV10 single point with independent-particle optics (60 atoms, 24 k-points, 1 k-point for the optics, 102 empty bands): 36 s on 16 vCPUs (AMD EPYC).", "Together these used 39 vCPU-minutes."]}}